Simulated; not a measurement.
{"formula": "RuNb3(PO4)6", "space_group": "R3", "property": "electric field gradients and quadrupole couplings", "method": {"name": "r²SCAN", "program": "dft", "known_error": "In our tests on 74 crystals, none a known magnet or with a U, 83 quadrupole couplings lay typically 10% from the measured ones, but small ones can be far off, and in four salts with nearly degenerate d orbitals Fe's Mössbauer splittings were mostly 1.6 to 3 times too large."}, "notes": ["The gradients are for atoms at rest. Vzz is the tensor's principal value of largest size. A coupling is the size of eQVzz/h, for the isotope's tabulated quadrupole moment Q (Stone, IAEA, INDC(NDS)-0833, 2021). A site's number counts its element's sites in the structure's order.", "The gradients are those of the magnetic state, whose order, uneven filling of the orbitals or slight distortion can give a site a gradient or an asymmetry that the structure's symmetry forbids. Where it makes a site's atoms differ, the largest is given. An NQR line leaves out the hyperfine field of that order, which would split it.", "The remaining notes are on the crystal's structure and ground state.", "r²SCAN can choose the wrong magnetic order, or give one to a crystal that really has none."], "caution": "The crystal's structure or ground state is in some doubt; see the notes after the results.", "values": {"sites": {"Ru": {"Vzz_1e21_V_per_m2": 19.4, "asymmetry": 0.0, "isotope": "101Ru", "quadrupole_coupling_size_MHz": 216, "highest_NQR_line_MHz": 64.8}, "Nb1": {"Vzz_1e21_V_per_m2": 0.083, "asymmetry": 0.0, "Vzz_axis": "along c", "isotope": "93Nb", "quadrupole_coupling_size_MHz": 0.643, "highest_NQR_line_MHz": 0.107}, "Nb2": {"Vzz_1e21_V_per_m2": 1.15, "asymmetry": 0.0, "Vzz_axis": "along c", "isotope": "93Nb", "quadrupole_coupling_size_MHz": 8.92, "highest_NQR_line_MHz": 1.49}, "Nb3": {"Vzz_1e21_V_per_m2": 3.11, "asymmetry": 0.0, "Vzz_axis": "along c", "isotope": "93Nb", "quadrupole_coupling_size_MHz": 24.1, "highest_NQR_line_MHz": 4.01}, "P1": {"Vzz_1e21_V_per_m2": -2.52, "asymmetry": 0.43}, "P2": {"Vzz_1e21_V_per_m2": -3.14, "asymmetry": 0.41}, "O1": {"Vzz_1e21_V_per_m2": 9.65, "asymmetry": 0.11, "isotope": "17O", "quadrupole_coupling_size_MHz": 5.97, "highest_NQR_line_MHz": 1.79}, "O2": {"Vzz_1e21_V_per_m2": 9.28, "asymmetry": 0.07, "isotope": "17O", "quadrupole_coupling_size_MHz": 5.74, "highest_NQR_line_MHz": 1.72}, "O3": {"Vzz_1e21_V_per_m2": 9.44, "asymmetry": 0.08, "isotope": "17O", "quadrupole_coupling_size_MHz": 5.85, "highest_NQR_line_MHz": 1.75}, "O4": {"Vzz_1e21_V_per_m2": 10.5, "asymmetry": 0.21, "isotope": "17O", "quadrupole_coupling_size_MHz": 6.53, "highest_NQR_line_MHz": 1.94}, "O5": {"Vzz_1e21_V_per_m2": 9.29, "asymmetry": 0.08, "isotope": "17O", "quadrupole_coupling_size_MHz": 5.75, "highest_NQR_line_MHz": 1.72}, "O6": {"Vzz_1e21_V_per_m2": 9.76, "asymmetry": 0.08, "isotope": "17O", "quadrupole_coupling_size_MHz": 6.04, "highest_NQR_line_MHz": 1.81}, "O7": {"Vzz_1e21_V_per_m2": 9.64, "asymmetry": 0.12, "isotope": "17O", "quadrupole_coupling_size_MHz": 5.97, "highest_NQR_line_MHz": 1.78}, "O8": {"Vzz_1e21_V_per_m2": 10.7, "asymmetry": 0.24, "isotope": "17O", "quadrupole_coupling_size_MHz": 6.63, "highest_NQR_line_MHz": 1.97}}}, "structure": {"cell": {"a": 8.594, "c": 22.335}, "sites": [["Ru", "3a", 0, 0, 0.0022], ["Nb", "3a", 0, 0, 0.2174], ["Nb", "3a", 0, 0, 0.4993], ["Nb", "3a", 0, 0, 0.714], ["P", "9b", 0.005, 0.2806, 0.1055], ["P", "9b", 0.0049, 0.7183, 0.6084], ["O", "9b", 0.0055, 0.8185, 0.5511], ["O", "9b", 0.0045, 0.8158, 0.2666], ["O", "9b", 0.0574, 0.2156, 0.7606], ["O", "9b", 0.0716, 0.2184, 0.0538], ["O", "9b", 0.1461, 0.4788, 0.1172], ["O", "9b", 0.1585, 0.4737, 0.8302], ["O", "9b", 0.1799, 0.7188, 0.3278], ["O", "9b", 0.1862, 0.7374, 0.6161]], "relaxed_in": "r²SCAN", "starting_structure": "a guess, made by putting other elements into another crystal's structure, and relaxing or resizing it with learned potentials"}, "ground_state": {"method": "r²SCAN", "program": "dft", "energy_above_hull_meV_per_atom": 0, "magnetic_order": "ferromagnetic", "kind_of_order_is_decided_in_this_method": false}, "notes_on_the_results": {"notes": ["By Löwdin's projections, Nb1's d orbitals hold 2.88 electrons, and dxy + dx²−y² − (dxz + dyz)/2 − dz² is +0.02, with z along the axis of Vzz; Nb2's d orbitals hold 2.89 electrons, and dxy + dx²−y² − (dxz + dyz)/2 − dz² is +0.02, with z along the axis of Vzz; Nb3's d orbitals hold 2.88 electrons, and dxy + dx²−y² − (dxz + dyz)/2 − dz² is +0.01, with z along the axis of Vzz. These counts move charge from anions to cations, so they compare only between sites with like neighbours, and to about 0.03 electron. A positive imbalance makes Vzz more positive, but uneven p orbitals, which aren't counted, often outweigh it.", "The remaining notes are on the crystal's structure and ground state.", "The magnetic order is undecided, since the lowest states are too close to rank with confidence. The spins lie 8.6 Å or more apart and hardly couple, so they would be paramagnetic at all but the lowest temperatures.", "Without a U, the gap in r²SCAN of a compound with moments on an open d shell can be several times too narrow.", "The ground state leaves out spin–orbit coupling, which is strong on Ru, and can change or remove the moments, and with them the order and any gap."]}, "run_times": {"this_property": ["r²SCAN single point with electric field gradients (34 atoms, 98 k-points, spin-polarised): 55 s on 16 vCPUs (AMD EPYC).", "r²SCAN single point (34 atoms, 98 k-points, spin-polarised): 60 s on 16 vCPUs (AMD EPYC).", "Together these used 31 vCPU-minutes."]}}